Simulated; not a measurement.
{"formula": "Li2CaCdSb2", "space_group": "Pmc2_1", "property": "spin–orbit splittings at the band edges", "method": {"name": "r²SCAN with spin–orbit coupling", "program": "dft", "known_error": "In our tests on 11 semiconductors with no atom heavier than tellurium, r²SCAN's split-off energies were typically 5% under the measured ones (in Carrier and Wei, arXiv:cond-mat/0403409), while its gaps are usually too narrow, and its spin splittings have had only one test against measurement (Sakano et al., arXiv:1205.3005)."}, "notes": ["The bands, and so the gap, were made self-consistent with spin–orbit coupling, with no atom moved.", "Coordinates of k are in the reciprocal axes of the conventional cell.", "The remaining notes are on the crystal's structure and ground state.", "With spin–orbit coupling a gap in r²SCAN is usually too narrow, so it needn't be nearer the real one than the gap without."], "caution": "The crystal's structure or ground state is in some doubt; see the notes after the results.", "structure": {"cell": {"a": 4.541, "b": 8.485, "c": 7.688}, "sites": [["Li", "2a", 0, 0.1781, 0], ["Li", "2b", 0.5, 0.0757, 0.3239], ["Ca", "2a", 0, 0.4308, 0.3947], ["Cd", "2b", 0.5, 0.3026, 0.7316], ["Sb", "2a", 0, 0.1276, 0.626], ["Sb", "2b", 0.5, 0.3648, 0.1099]], "relaxed_in": "r²SCAN", "starting_structure": "a calculated one, made by putting other elements into a structure from the Materials Project or the Crystallography Open Database and relaxing it with the learned potential PET-OMat"}, "values": {"r²SCAN_gap_without_the_coupling_eV": 0.78, "r²SCAN_gap_with_the_coupling_eV": 0.57, "valence_top_at": "near k = (0.02, 0, 0)", "conduction_bottom_at": "near k = (0.5, 0.42, 0)", "valence_spin_splitting_meV": 47, "valence_spin_splitting_coefficient_α_eV_Å": 0.99, "conduction_spin_splitting_meV": 38}, "ground_state": {"method": "r²SCAN", "program": "dft", "energy_above_hull_meV_per_atom": 23, "magnetic_order": "none"}, "notes_on_the_results": {"notes": ["Without the coupling, neither edge is a threefold level that lies clear of the other bands, so no split-off energy is given.", "Spins at the valence edge: the band's two branches lie 47 meV apart. The edge lies 0.024 Å⁻¹ from Γ, where time reversal makes them meet, and 11 meV higher than the band there. Near Γ they part by 2αk, with a linear coefficient α of 0.99 eV Å along [1 0 0] and next to nothing across it. The spins keep mostly to one axis, along [0 1 0]. Their component along it makes up 100% of their squared length, with each direction of k weighted by its splitting squared. Rashba's pattern makes up 50% of the spins' squared length, with the same weights.", "Spins at the conduction edge: the band's two branches lie 38 meV apart. The edge lies 0.062 Å⁻¹ from the zone-boundary point k = (0.5, 0.5, 0), where time reversal makes them meet, and 24 meV lower than the band there. The mean of the two branches is lower at the edge too, and without the coupling the edge already lies 0.06 Å⁻¹ from that point. So it has been moved by something besides the splitting, and no linear coefficient describes it. Close to that point the band's branches part by 2αk, with α of 0.43 eV Å along [0 1 0] and next to nothing across it, which doesn't count as the edge's.", "The remaining notes are on the crystal's structure and ground state.", "Without spin–orbit coupling, a narrow gap in r²SCAN of a compound of Sb, Te, Hg or Tl can be too wide as well as too narrow."]}, "run_times": {"this_property": ["r²SCAN+SOC single point with band energies (12 atoms, 54 k-points, with a search for the band edges over many further k-points): 80 s on 16 vCPUs (Intel Xeon)."]}}